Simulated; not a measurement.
{"formula": "Pb5Sn3Br16", "space_group": "Cm", "property": "relaxed structure and formation energy", "method": {"name": "r²SCAN+rVV10", "program": "dft"}, "notes": ["A learned potential took the relaxation's first steps, and DFT finished it. No distortion of lower symmetry was looked for, except any that an order of spins or orbitals brings, so the crystal may be unstable against one.", "The values with spin–orbit coupling rest on a further run, with no atom moved. All the others leave it out. In our tests on four compounds of Pb, formation energies lay 0.12 eV per atom below measured enthalpies on average without the coupling, and 0.03 below with it.", "The hull is built from a list of measured and predicted phases of these elements, in the same method. Most of those were relaxed by a learned potential and then loosely by DFT, which in a few left the potential's cell as it was.", "Without spin–orbit coupling, which lowers free atoms of Tl, Pb, Bi and Po, the cohesive energy is too high.", "A label such as Pb1 counts that element's sites, in the structure's order.", "The formation energy is relative to fcc Pb, grey Sn and solid Br₂.", "Our list of phases has no other structure of this formula, so none was compared.", "Without spin–orbit coupling, the gap in r²SCAN+rVV10 of a halide of Tl or Pb is typically about 10% too narrow.", "With spin–orbit coupling a gap in r²SCAN+rVV10 is usually too narrow, so it needn't be nearer the real one than the gap without."], "values": {"formation_energy_eV_per_atom": -0.918, "energy_above_hull_meV_per_atom": 53, "cohesive_energy_eV_per_atom": 2.99, "band_gap_eV": 2.7, "gap_is_direct": false, "least_direct_gap_eV": 2.8, "density_g_per_cm3": 5.1, "volume_Å3_per_atom": 36.25, "magnetic_order": "none", "formation_energy_with_spin_orbit_eV_per_atom": -0.855, "band_gap_with_spin_orbit_eV": 2.23, "least_direct_gap_with_spin_orbit_eV": 2.33, "dimensions_of_bonding": 3, "is_polar": true, "nearest_neighbours_Å": {"Sn–Br": 2.96, "Pb–Br": 2.99}, "neighbours": {"Pb1, Pb2, Pb3 and Pb4": "6 Br at 2.99 to 3.05 Å [PbBr₆ octahedron, angles 85 to 99°]", "Sn1 and Sn2": "6 Br at 2.96 to 3.04 Å [SnBr₆ octahedron, angles 86 to 93°]", "Br1, Br2, Br5 and Br6": "2 Sn at 2.97 to 3.01 Å and 1 Pb at 3.00 to 3.05 Å", "Br3": "3 Pb (2 at 3.03 and 1 at 3.05 Å)", "Br4, Br7, Br9 and Br10": "2 Pb at 3.03 to 3.05 Å and 1 Sn at 2.96 to 3.04 Å", "Br8": "3 Pb (1 at 3.00 and 2 at 3.02 Å)", "Br11 and Br12": "1 Sn at 2.97 Å and 2 Pb at 2.99 to 3.01 Å"}, "lowest_mixture_of_other_formulas": [{"formula": "PbBr2", "space_group": "Pnma", "share_of_atoms": 0.625, "formation_energy_eV_per_atom": -1.055, "structure_is_from": "the Materials Project"}, {"formula": "SnBr2", "space_group": "Pnma", "share_of_atoms": 0.375, "formation_energy_eV_per_atom": -0.832, "structure_is_from": "the Materials Project"}], "energy_above_that_mixture_meV_per_atom": 53}, "structure": {"cell": {"a": 14.988, "b": 8.659, "c": 13.409, "beta": 90.28}, "sites": [["Pb", "2a", 0, 0, 0], ["Pb", "2a", 0.168, 0, 0.7366], ["Pb", "2a", 0.5006, 0, 0.2349], ["Pb", "4b", 0.4168, 0.2492, 0.4999], ["Sn", "2a", 0.6658, 0, 0.4995], ["Sn", "4b", 0.2495, 0.2492, 0.9999], ["Br", "2a", 0.1683, 0, 0.1272], ["Br", "2a", 0.3302, 0, 0.8738], ["Br", "2a", 0.3369, 0, 0.3687], ["Br", "2a", 0.4998, 0, 0.629], ["Br", "2a", 0.674, 0, 0.1243], ["Br", "2a", 0.8295, 0, 0.8751], ["Br", "2a", 0.8279, 0, 0.374], ["Br", "2a", 0.9906, 0, 0.6327], ["Br", "4b", 0.0833, 0.2567, 0.3709], ["Br", "4b", 0.0869, 0.2459, 0.8711], ["Br", "4b", 0.2525, 0.2637, 0.6278], ["Br", "4b", 0.4103, 0.263, 0.1301]], "relaxed_in": "r²SCAN+rVV10", "before_relaxation": {"source": "a calculated one from the Alexandria database", "space_group": "Cm", "cell": {"a": 15.401, "b": 8.884, "c": 13.845, "beta": 90.26}, "sites": [["Pb", "2a", 0, 0, 0], ["Pb", "2a", 0.1686, 0, 0.7331], ["Pb", "2a", 0.5014, 0, 0.2319], ["Pb", "4b", 0.4175, 0.2491, 0.4996], ["Sn", "2a", 0.6659, 0, 0.4983], ["Sn", "4b", 0.2489, 0.2481, 0.9993], ["Br", "2a", 0.1673, 0, 0.1201], ["Br", "2a", 0.3225, 0, 0.8737], ["Br", "2a", 0.3456, 0, 0.3684], ["Br", "2a", 0.5036, 0, 0.6209], ["Br", "2a", 0.6706, 0, 0.1157], ["Br", "2a", 0.8286, 0, 0.8821], ["Br", "2a", 0.832, 0, 0.3798], ["Br", "2a", 0.9953, 0, 0.6243], ["Br", "4b", 0.0801, 0.268, 0.3711], ["Br", "4b", 0.0915, 0.2348, 0.8716], ["Br", "4b", 0.251, 0.2561, 0.6189], ["Br", "4b", 0.4133, 0.2554, 0.1207]]}}, "notes_on_the_results": {"notes": ["Through its 6 Br, each Pb shares edges with 1 to 3 Pb and 1 to 4 Sn, and corners with 2 to 4 Pb (Pb–Br–Pb 126 to 127°) and 0 to 4 Sn. Through its 6 Br, Sn1 shares edges with 5 Pb, and corners with 2 Pb. Through its 6 Br, Sn2 shares edges with 3 Pb and 2 Sn, and corners with 2 Pb.", "No moments survive from a start with parallel spins.", "The band gap is indirect, from the zone-boundary point k = (0.5, 0.5, 0) to Γ. The least direct gap lies at Γ. Here k is in the reciprocal axes of the conventional cell."], "on_the_method": {"known_error": "On compounds with a large volume per atom in our tests, it missed measured formation enthalpies by 0.06 eV per atom and volumes by 1.7% on average. Its competing phases and elements may have used any of our builds. Put on one zero, their energies agreed within 0.13 meV per atom in nine of ten, but about one magnetic run in fifty ended in another state."}}, "run_times": {"relaxation_and_ground_state": ["The learned potential PET-MAD, first guess at the structure, which DFT may not use (24 atoms): 11 s on 4 vCPUs (Intel Xeon).", "r²SCAN+rVV10 single point (24 atoms, 16 k-points, spin-polarised): 18 s on 16 vCPUs (Intel Xeon).", "r²SCAN+rVV10 single point (24 atoms, 9 k-points): 26 s on 4 vCPUs (Intel Xeon).", "r²SCAN+rVV10 relaxation, 2 runs (24 atoms): 16 s (48 k-points, 2 steps) and 43 s (16 k-points, 11 steps) on 16 vCPUs (Intel Xeon).", "r²SCAN+rVV10 single point with band energies, 2 runs (24 atoms, 18 k-points): 30 s (bands at 40 k-points) and 42 s (bands at 52 k-points) on 16 vCPUs (Intel Xeon).", "r²SCAN+rVV10+SOC single point with band energies, 2 runs (24 atoms, 9 k-points): 37 s (with a search for the band edges over many further k-points) and 47 s (bands at 8 k-points) on 16 vCPUs (Intel Xeon).", "Together these used 65 vCPU-minutes."]}}